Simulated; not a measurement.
{"material": "amorphous SiO₂/largely crystalline HfO₂ with an oxide layer of 50% Dy and 50% Hg", "family": "dipole layers between amorphous silica and largely crystalline hafnia", "design": {"dopant": "Hg", "codopant": "Dy", "share": 50}, "added_cations_1e14_per_cm2": {"Dy": 3.63, "Hg": 3.63}, "method": "Learned potentials made this structure. NEP89 quenched the two films, and PET-MAD relaxed them, and then, with every mass set to 25 u, melted the middle of the stack at 5000 K, held it at 3200 K for 4.5 ps, cooled it to 1400 K in 9 ps and then to 100 K, and relaxed it. r²SCAN in our DFT code at 500 eV (PAW, Γ point, dipole correction) then relaxed it for up to 12 steps, towards 0.12 eV/Å. Atoms tagged 0 stayed where the potentials put them, and those tagged 2 moved as one body. The undoped stacks' and crystalline oxides' values were calculated beforehand in our DFT code, with the same PAW files. A threshold shift is the vacuum step of a blank, which is the same stack with a layer of HfO₂, less this stack's. The learned potential is poor for open 4f shells, so it melted Y in place of Dy, and only the DFT relaxation tells the two apart. There Dy is trivalent, with its 4f electrons held in the core, so their levels are left out of the gap.", "check_against_measurements": "This method missed its check: for six elements, differences between mean shifts were 0.32 V off, where 0.25 was allowed and predicting no change gives 0.44. That supports a large change's direction, and not its size. The other quantities are unchecked. Measured with Dy alone, in other stacks: about −0.25 V from a 1 nm cap, of which an unknown share reached the interface (Van Elshocht et al., Journal of Vacuum Science and Technology B 27, 209, 2009). No measured shift was compared for Hg.", "limits": "There is no silicon channel, gate metal or fixed charge, and the layer was put at the interface by hand. The potentials have no explicit long-range electrostatics. PET-MAD's energies favour large dipoles more than r²SCAN's do, so it probably exaggerates differences between layers. The slab's free faces can set its gap. The melt's height is fixed by an assumed volume for each oxide, which the added thickness mostly repeats.", "note": "This is one small glass. Its step scatters from glass to glass by 0.6 to 1.2 V, depending on the layer, so only the mean of many is a prediction. A state's shares are as our DFT code divides it among the atoms, and another division would give other shares.", "caution": "Some of these results are doubtful; see the notes after them.", "zero_of_the_shifts": "The blank only adds HfO₂ to HfO₂, which should shift nothing, yet its vacuum step lies 0.26 ± 0.05 V from that of the stack with no layer, for an unknown cause. So the zero of these shifts is unsure by about that much, and those from the blank were mostly more negative than the measured ones.", "left_out_of_the_mean_because": "the gap was under 0.2 eV", "r2SCAN": {"vacuum_step_hafnia_less_silica_eV": -0.714, "slab_gap_eV": 0.045, "highest_filled_state_shares": {"O": 0.95, "Si": 0.0, "Hf": 0.03, "Dy": 0.0, "Hg": 0.01}, "lowest_empty_state_shares": {"O": 0.92, "Si": 0.01, "Hf": 0.02, "Dy": 0.01, "Hg": 0.04}, "threshold_shift_V": -0.251, "largest_force_left_eV_per_angstrom": 0.092, "dopants": {"Dy": {"effective_coordination_number": 5.45, "oxygen_bond_angstrom": 2.27, "share_of_its_oxygens_on_Si": 0.57, "share_of_its_oxygens_on_Hf": 0.57}, "Hg": {"effective_coordination_number": 2.04, "oxygen_bond_angstrom": 2.124, "share_of_its_oxygens_on_Si": 0.75, "share_of_its_oxygens_on_Hf": 0.25}}, "Si_O_Si_bridges": 41, "oxygens_on_one_Si": 14, "O_O_bonds": 0}, "structure_from_the_learned_potentials": {"cell_angstrom": [10.5, 10.5, 29.0], "elements": "O Si Si Si O O O Si O O O O O O O Si O O Si Si O O Si O O Si O O Si O Si O Si O Si O O O Si O O O O O Si Si O O O Si O O O O Si O O Si O O O O O Si O Si O Si Si Si O O O O Hf O O O Hf Hf O Hf O Hf Hf O O Hf O O O O Hf O O O O Hf Hf O O O Hf O O Hf O O O O Hf O Hf Hf O O Hf Hf Hf O O O O O O O O O Hf O O Hf Hf Hf Hf O O O O Hf O O O O Dy Dy O O Hg O O O O O Hg O O Hg Dy O Dy Hg", "tags": "000101011001010100111011011100010111100000010000100101010111101011000101121212111112222212121112122222221121222112121211212212111121221211222111111111111111111111", "positions_angstrom": [[7.743, 0.365, 5.581], [9.655, 6.299, 8.2], [7.18, 1.645, 6.456], [10.098, 7.415, 10.845], [1.966, 5.513, 5.783], [2.842, 3.889, 9.747], [10.245, 7.582, 7.414], [0.46, 1.284, 10.1], [1.093, 10.475, 10.856], [6.762, 8.245, 5.386], [7.498, 1.3, 8.034], [9.169, 8.418, 15.046], [8.402, 5.485, 7.549], [6.593, 2.452, 14.076], [0.429, 5.288, 8.121], [1.935, 9.207, 10.29], [3.124, 0.401, 6.807], [3.268, 7.054, 7.545], [6.003, 2.144, 15.574], [2.34, 3.444, 11.221], [6.812, 7.452, 10.82], [9.973, 4.476, 5.829], [5.489, 6.546, 11.131], [4.709, 7.306, 12.357], [5.882, 6.712, 7.374], [1.312, 6.045, 12.763], [10.369, 6.456, 12.114], [7.122, 9.955, 10.181], [1.796, 0.036, 7.677], [5.55, 1.588, 6.256], [4.544, 6.226, 8.132], [1.048, 7.86, 10.339], [3.195, 3.532, 8.224], [9.308, 6.566, 9.726], [1.822, 4.176, 14.907], [7.378, 8.865, 12.938], [1.474, 2.812, 14.179], [1.057, 1.199, 8.572], [6.973, 10.341, 8.583], [4.412, 6.795, 5.247], [4.245, 4.676, 7.749], [9.366, 8.758, 5.395], [4.045, 2.17, 8.332], [5.911, 5.079, 11.599], [7.913, 9.271, 5.975], [8.308, 4.665, 6.152], [7.144, 5.593, 5.348], [2.264, 9.379, 8.723], [1.161, 4.346, 16.37], [2.872, 6.86, 5.967], [5.365, 10.351, 8.225], [4.652, 6.503, 9.72], [7.734, 9.245, 7.624], [0.983, 2.591, 10.93], [6.051, 6.814, 5.762], [9.37, 1.338, 10.156], [7.751, 3.126, 6.126], [7.564, 8.799, 11.3], [3.215, 9.066, 11.24], [3.13, 2.43, 18.042], [0.873, 5.39, 14.177], [1.903, 3.441, 7.212], [9.178, 8.681, 11.158], [0.908, 4.65, 6.689], [2.198, 7.365, 12.989], [3.486, 8.328, 12.683], [0.64, 10.018, 6.706], [0.274, 8.526, 6.215], [4.538, 0.976, 7.374], [7.739, 8.007, 14.353], [1.712, 7.989, 5.577], [6.485, 8.13, 15.369], [8.65, 6.189, 17.736], [2.084, 5.851, 21.932], [9.76, 2.4, 19.567], [10.057, 2.356, 21.725], [6.013, 0.411, 20.095], [2.085, 9.352, 21.935], [4.392, 2.386, 19.671], [4.562, 5.87, 19.57], [6.03, 5.886, 18.039], [9.909, 5.979, 19.588], [3.41, 9.65, 17.778], [3.551, 9.35, 23.332], [6.215, 0.607, 22.23], [7.33, 2.358, 21.933], [4.803, 5.856, 21.748], [6.215, 7.605, 22.231], [8.643, 7.61, 19.919], [4.846, 0.604, 23.705], [1.174, 7.649, 16.044], [7.661, 4.107, 23.749], [9.961, 9.344, 19.601], [3.383, 5.582, 17.784], [0.643, 2.339, 18.159], [7.328, 9.357, 21.935], [8.359, 2.341, 18.009], [3.551, 2.35, 23.332], [8.808, 2.355, 23.313], [10.1, 7.606, 23.68], [7.659, 0.608, 23.748], [10.056, 5.855, 21.725], [3.55, 5.85, 23.33], [4.802, 9.356, 21.749], [0.891, 9.326, 18.172], [1.948, 0.658, 18.251], [2.403, 7.6, 23.748], [8.743, 0.618, 19.824], [2.403, 4.1, 23.748], [4.846, 7.602, 23.705], [0.971, 0.601, 22.213], [8.673, 4.239, 19.614], [2.371, 7.694, 17.608], [0.971, 4.1, 22.21], [3.383, 4.182, 19.89], [2.402, 0.6, 23.753], [7.07, 3.93, 18.321], [8.808, 5.854, 23.313], [1.893, 4.1, 18.324], [1.696, 0.495, 16.024], [10.101, 4.102, 23.681], [8.494, 9.34, 18.047], [10.098, 0.605, 23.681], [4.846, 4.104, 23.706], [5.972, 7.592, 20.065], [4.804, 2.357, 21.749], [3.404, 0.594, 19.83], [0.832, 6.046, 18.167], [4.57, 9.38, 19.571], [3.467, 7.612, 19.504], [2.085, 2.349, 21.934], [7.332, 7.659, 18.432], [0.97, 7.602, 22.21], [8.806, 9.355, 23.313], [7.264, 0.577, 18.376], [7.33, 5.856, 21.933], [0.685, 4.149, 20.041], [5.913, 2.257, 18.447], [7.661, 7.605, 23.747], [6.215, 4.106, 22.231], [10.056, 9.355, 21.725], [0.743, 0.595, 20.057], [5.96, 9.284, 18.044], [6.123, 3.646, 16.338], [10.171, 6.265, 16.053], [4.922, 9.572, 15.966], [2.041, 4.888, 11.918], [6.699, 0.845, 16.32], [5.162, 3.477, 12.9], [8.033, 6.381, 14.256], [3.912, 7.629, 16.283], [4.492, 1.472, 15.336], [3.331, 2.512, 12.093], [5.946, 4.181, 20.056], [8.143, 4.836, 12.873], [3.695, 9.46, 13.811], [0.621, 7.635, 20.191], [8.72, 2.874, 11.392], [2.765, 1.156, 14.132], [3.392, 4.591, 14.832], [4.815, 5.701, 16.066], [0.098, 9.797, 15.614]]}, "structure_after_r2SCAN": {"cell_angstrom": [10.5, 10.5, 29.0], "elements": "O Si Si Si O O O Si O O O O O O O Si O O Si Si O O Si O O Si O O Si O Si O Si O Si O O O Si O O O O O Si Si O O O Si O O O O Si O O Si O O O O O Si O Si O Si Si Si O O O O Hf O O O Hf Hf O Hf O Hf Hf O O Hf O O O O Hf O O O O Hf Hf O O O Hf O O Hf O O O O Hf O Hf Hf O O Hf Hf Hf O O O O O O O O O Hf O O Hf Hf Hf Hf O O O O Hf O O O O Dy Dy O O Hg O O O O O Hg O O Hg Dy O Dy Hg", "tags": "000101011001010100111011011100010111100000010000100101010111101011000101121212111112222212121112122222221121222112121211212212111121221211222111111111111111111111", "positions_angstrom": [[7.743, 0.365, 5.581], [9.655, 6.299, 8.2], [7.18, 1.645, 6.456], [9.96, 7.518, 10.816], [1.966, 5.513, 5.783], [2.824, 3.912, 9.726], [10.245, 7.582, 7.414], [0.452, 1.253, 10.089], [1.266, 10.571, 10.92], [6.762, 8.245, 5.386], [7.498, 1.3, 8.034], [8.899, 8.376, 14.921], [8.402, 5.485, 7.549], [6.354, 2.246, 13.715], [0.429, 5.288, 8.121], [1.933, 9.222, 10.274], [3.124, 0.401, 6.807], [3.268, 7.054, 7.545], [5.728, 2.09, 15.217], [2.188, 3.49, 11.131], [6.708, 7.497, 10.789], [9.973, 4.476, 5.829], [5.433, 6.539, 11.092], [4.636, 7.172, 12.396], [5.882, 6.712, 7.374], [1.161, 6.066, 12.649], [10.229, 6.527, 12.051], [7.041, 10.007, 10.191], [1.796, 0.036, 7.677], [5.55, 1.588, 6.256], [4.544, 6.226, 8.132], [0.898, 7.996, 10.325], [3.195, 3.532, 8.224], [9.221, 6.654, 9.684], [1.511, 4.1, 14.703], [7.1, 8.901, 12.92], [1.161, 2.726, 13.976], [1.057, 1.199, 8.572], [6.973, 10.341, 8.583], [4.412, 6.795, 5.247], [4.245, 4.676, 7.749], [9.366, 8.758, 5.395], [4.045, 2.17, 8.332], [5.947, 5.076, 11.468], [7.913, 9.271, 5.975], [8.308, 4.665, 6.152], [7.144, 5.593, 5.348], [2.264, 9.379, 8.723], [0.758, 4.265, 16.122], [2.872, 6.86, 5.967], [5.365, 10.351, 8.225], [4.574, 6.507, 9.717], [7.734, 9.245, 7.624], [0.834, 2.665, 10.814], [6.051, 6.814, 5.762], [9.374, 1.118, 10.202], [7.751, 3.126, 6.126], [7.417, 8.848, 11.301], [3.248, 8.901, 11.117], [2.794, 2.443, 17.674], [0.621, 5.333, 13.984], [1.903, 3.441, 7.212], [9.034, 8.741, 11.244], [0.908, 4.65, 6.689], [2.092, 7.34, 12.917], [3.412, 8.236, 12.594], [0.64, 10.018, 6.706], [0.274, 8.526, 6.215], [4.538, 0.976, 7.374], [7.469, 7.954, 14.256], [1.712, 7.989, 5.577], [6.271, 8.007, 15.351], [8.288, 6.108, 17.367], [1.718, 5.88, 21.538], [9.4, 2.425, 19.199], [9.692, 2.385, 21.331], [5.632, 0.51, 19.698], [1.719, 9.381, 21.54], [4.082, 2.405, 19.291], [4.221, 5.887, 19.201], [5.681, 5.885, 17.649], [9.52, 5.971, 19.193], [3.078, 9.67, 17.4], [3.185, 9.379, 22.938], [5.849, 0.636, 21.836], [6.964, 2.388, 21.538], [4.437, 5.886, 21.354], [5.849, 7.634, 21.836], [8.284, 7.62, 19.476], [4.48, 0.633, 23.31], [0.872, 7.646, 15.636], [7.295, 4.136, 23.355], [9.572, 9.376, 19.196], [3.041, 5.602, 17.419], [0.316, 2.336, 17.816], [6.962, 9.386, 21.541], [8.025, 2.369, 17.643], [3.185, 2.379, 22.938], [8.442, 2.385, 22.919], [9.734, 7.635, 23.285], [7.294, 0.638, 23.354], [9.69, 5.884, 21.331], [3.184, 5.88, 22.936], [4.436, 9.385, 21.355], [0.54, 9.336, 17.774], [1.622, 0.676, 17.921], [2.037, 7.629, 23.354], [8.387, 0.64, 19.468], [2.037, 4.13, 23.354], [4.48, 7.631, 23.311], [0.605, 0.63, 21.819], [8.307, 4.248, 19.274], [2.061, 7.698, 17.23], [0.605, 4.13, 21.816], [3.044, 4.197, 19.537], [2.036, 0.629, 23.359], [6.76, 3.985, 17.94], [8.442, 5.884, 22.918], [1.583, 4.106, 18.017], [1.37, 0.503, 15.659], [9.735, 4.131, 23.287], [8.146, 9.376, 17.657], [9.732, 0.634, 23.286], [4.48, 4.133, 23.312], [5.616, 7.603, 19.648], [4.438, 2.386, 21.355], [3.048, 0.614, 19.466], [0.51, 6.116, 17.792], [4.212, 9.395, 19.22], [3.103, 7.634, 19.125], [1.72, 2.378, 21.54], [6.958, 7.675, 17.99], [0.604, 7.631, 21.816], [8.441, 9.384, 22.918], [6.922, 0.609, 18.015], [6.964, 5.885, 21.539], [0.314, 4.184, 19.646], [5.554, 2.308, 17.989], [7.295, 7.634, 23.353], [5.849, 4.135, 21.837], [9.69, 9.384, 21.331], [0.389, 0.592, 19.656], [5.62, 9.327, 17.726], [5.889, 3.615, 15.898], [9.802, 6.254, 15.697], [4.646, 9.588, 15.692], [1.897, 4.934, 11.792], [6.409, 0.796, 15.972], [5.118, 3.395, 12.452], [7.833, 6.357, 14.063], [3.596, 7.636, 15.915], [4.199, 1.462, 15.022], [3.142, 2.521, 12.017], [5.594, 4.19, 19.651], [8.084, 4.744, 12.728], [3.57, 9.451, 13.635], [0.247, 7.653, 19.755], [8.648, 2.672, 11.386], [2.537, 1.105, 13.765], [3.06, 4.519, 14.64], [4.502, 5.714, 15.712], [-0.17, 9.758, 15.311]]}, "notes_on_the_results": {"known_limit": "Where our DFT code holds a lanthanide's 4f shell in the core, it uses pslibrary's PAW files with an added f projector. That projector was set by agreement with VASP, so a repeat in VASP isn't wholly independent. "}, "run_times": ["melt and quench of 2 cells with the learned potential PET-MAD, 64 runs (162 atoms): 2,277 to 5,205 s each on 4 vCPUs (AMD EPYC, Intel Xeon).", "r²SCAN relaxation in our DFT code, 122 runs (162 atoms): 187 to 1,549 s each on 16 vCPUs (AMD EPYC, Intel Xeon).", "HSE06 single point in our DFT code, 3 runs (162 atoms): 560 to 1,473 s each on 16 vCPUs (AMD EPYC, Intel Xeon)."]}